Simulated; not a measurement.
{"subject": "Diffusion of one Cu adatom on W(110) with Ti in a quarter of its top layer", "series": ["Adatoms on W(110) with Ti in a quarter of its top layer, in which the adatom changes", "Cu adatoms on W(110), with a solute in a quarter of its top layer, in which the solute changes"], "substrate": "The cell has Ti₄W₆₀ and one adatom, in 10.95 × 10.95 Å at 109°, and is 22.2 Å high. It was cut from the bcc crystal (a = 3.162 Å in r²SCAN+rVV10), with close-packed rows along x, and its lowest 32 atoms are held. The added element's arrangement is a chosen model, p(2×2), and wasn't compared with others, such as mixed, clustered or misfitted ones. The clean slab was relaxed in each semilocal method, also from one random shake, which found nothing lower by over 0.02 eV. No other reconstruction was tried, whatever the real face does.", "method": {"r²SCAN+rVV10": "Plane-wave PAW in the DFT code, with a cutoff of 450 eV (the middle of a smooth one), 3 × 3 k-points centred on Γ, Gaussian smearing of 0.15 eV extrapolated to zero, and a dipole correction. Sites and saddles were run without spin, unless a test of each found a lower magnetic state. Each site and saddle is converged to 0.03 eV/Å on DFT's own forces, and each saddle's DFT curvature along its path is negative or nearly zero, unless a doubt says otherwise. Forces had an SCF tolerance of 1e-6 eV an atom, which is looser than the default. Each energy had the default, and the program's search for lower electronic states.", "PBEsol": "Converged in the same way at its own lattice constant (-0.2%), with a cutoff of 420 eV. Its points began at r²SCAN+rVV10's, and it had no search of its own for other sites or paths.", "RPBE": "Converged in the same way at its own lattice constant (+1.1%), with a cutoff of 420 eV. Its points began at r²SCAN+rVV10's, and it had no search of its own for other sites or paths.", "search": "The learned potential PET-MAD-S v1.6.0 and then PET-OMat-S v1.0.0, corrected to this case's 16 r²SCAN+rVV10 points, proposed the structures. From 14 unlike places it found 2 sites and traced 5 paths between sites, and 5 exchanges with one surface atom, of which DFT followed the lowest if it came within about 0.6 eV of the hops. Every energy here is DFT's, but which sites a saddle joins, and the stability of each point in other directions, rest on that corrected potential. An exchange that DFT didn't follow can still end far below the adatom's lowest site.", "left_out": "The energies have no zero-point or thermal part, and no spin–orbit coupling. The cell is neutral, and the surface has no defects but those named."}, "known_errors": ["No measurement on a strained, capped, alloyed or partly covered metal was compared. Against 87 measured barriers on flat faces, mostly of metals, r²SCAN+rVV10's median error is 26% (0.08 eV), more often too high than too low, which misses our mark of 20%. Between cases that share an adatom or a substrate and differ by over 0.1 eV, it has the right order in 169 of 186 pairs, with a mean error of 47% of the mean difference. The measurements have errors too, and those of different laboratories sometimes differ severalfold. On the 67 that all three have, the median errors are 25% in r²SCAN+rVV10, 26% in PBEsol and 19% in RPBE.", "Against 26 measured adsorption energies of metal atoms, nearly all on metals, r²SCAN+rVV10's median error is 26% (0.53 eV; always guessing the measured median gives 15%), and it binds too strongly in 21. That misses our mark of 10%.", "A harder search from other starts, begun on another potential, was made for 24 random cases of this sort. It changed none of 31 barriers by over 0.03 eV, and 2 more had a value in only one of the searches. Rearranged structures are only met by chance, and it met one over 0.1 eV below the usual search's lowest in 1 of those cases. In one its lowest site was 1.6 eV (20%) higher.", "In 15 random cases on flat metals, two more layers with a finer k-mesh and more vacuum changed barriers by a mean of 0.01 eV (2% of their mean size) and at most 0.03 eV, and adsorption energies by a mean of 0.04 eV (1% or less of their mean size) and at most 0.14 eV. In 1 case the larger cell gave no barrier. In one more the two cells' lowest sites were unlike structures, 2.8 eV apart.", "In 11 random cases on flat metals, a wider cell changed barriers by a mean of 0.01 eV (3% of their mean size) and at most 0.07 eV, and adsorption energies by a mean of 0.04 eV (1% of their mean size) and at most 0.11 eV. In one more the two cells' lowest sites were unlike structures, 1.1 eV apart."], "meanings": "An adsorption energy is from the clean slab and the free atom, and is negative where the atom binds. A barrier for hopping is the highest saddle on the lowest route that was found from the adatom's lowest site to a copy of it, less that site's energy. A structure counts as rearranged, and not as a site, if an atom of the slab has left its place, or if the adatom lies over 2 Å below where it would touch the slab from above (by covalent radii).", "energies_eV": {"barrier for hopping, in the easiest direction": {"r²SCAN+rVV10": 0.54, "PBEsol": 0.526, "RPBE": 0.454}, "adsorption energy": {"r²SCAN+rVV10": -4.012, "PBEsol": -3.95, "RPBE": -3.166}}, "agreement_between_methods": ["The barrier for hopping spans 0.086 eV among these 3 methods, or 17% of their mean size.", "The adsorption energy spans 0.846 eV among these 3 methods, or 23% of their mean size.", "They agree on the sign of each energy that more than one of them gives."], "rates_per_second": {"about": "At 25, 100, 250 and 400 °C, for crossing one copy of that saddle from the site that its barrier counts from, by transition-state theory with no tunnelling or recrossing. Every method takes r²SCAN+rVV10's prefactors, which treat the adatom alone, on a held slab, as a quantum harmonic oscillator. The prefactors haven't been checked against measurements, and an error of 0.1 eV in a barrier changes a rate 49-fold at 25 °C and 5.6-fold at 400 °C.", "hopping, in the easiest direction": {"prefactor": "2.3e12, 2.3e12, 2.2e12, 2.2e12 (from vibrations of 2.1, 3.2 and 5.6 THz at the site, and 3.0 and 5.7 THz across the saddle)", "r²SCAN+rVV10": "1.7e3, 1.1e5, 1.4e7, 2.0e8", "PBEsol": "2.9e3, 1.8e5, 1.9e7, 2.6e8", "RPBE": "4.8e4, 1.7e6, 9.5e7, 9.0e8", "fastest_over_slowest": "28, 15, 6.7, 4.4"}}, "routes_in_r²SCAN+rVV10": {"barrier for hopping, in the easiest direction": "Routes of this height span the whole plane. On the corrected potential one of them has 3 moves, of 2.9, 0.5 and 2.1 Å, and advances by (-5.5, 0.0) Å."}, "sites_and_saddles_in_r²SCAN+rVV10": {"lowest site": {"place": "0.3 Å from a threefold site", "nearest_neighbours_A": "2 W at 2.54, 1 W at 2.62", "height_over_the_clean_slab's_outermost_atom_A": 1.79, "most_displaced_atom_of_the_slab": "W, by 0.05 Å", "adatom's_Bader_charge_e": -0.31, "adatom's_Hirshfeld_moment_muB": 0.0, "change_in_the_work_function_eV": -0.2, "atoms_around_the_adatom_A": "Cu 0.00 0.00 0.00; W 1.31 1.06 -1.90; W -0.56 -1.59 -1.90; W -1.48 1.05 -1.89; Ti 2.17 -1.53 -1.77; Ti 0.36 3.61 -1.78; Ti -3.29 -1.54 -1.78; W 0.38 -0.27 -4.03"}, "saddle of the hop": {"energy_over_the_lowest_site_eV": 0.54, "place": "a short bridge", "nearest_neighbours_A": "1 W at 2.44, 1 Ti at 2.50", "height_over_the_clean_slab's_outermost_atom_A": 1.94, "most_displaced_atom_of_the_slab": "Ti, by 0.07 Å", "adatom's_Bader_charge_e": -0.29, "adatom's_Hirshfeld_moment_muB": 0.0, "change_in_the_work_function_eV": -0.26, "adatom's_rough_share_of_the_motion_along_the_path": 0.98, "atoms_around_the_adatom_A": "Cu 0.00 0.00 0.00; W 1.29 0.01 -2.07; Ti -1.52 0.02 -1.99; W -0.55 -2.53 -2.03; W 0.34 2.59 -2.03; W 2.19 -2.56 -2.05; W -2.40 2.61 -2.05"}, "other site 1": {"energy_over_the_lowest_site_eV": 0.166, "place": "0.2 Å from a long bridge (the lattice's own site)", "nearest_neighbours_A": "1 W at 2.47, 1 Ti at 2.53, 1 W at 2.76", "height_over_the_clean_slab's_outermost_atom_A": 1.81, "most_displaced_atom_of_the_slab": "Ti, by 0.06 Å", "adatom's_Bader_charge_e": -0.33, "adatom's_Hirshfeld_moment_muB": 0.0, "change_in_the_work_function_eV": -0.22, "atoms_around_the_adatom_A": "Cu 0.00 0.00 0.00; W 0.70 1.38 -1.93; Ti -1.17 -1.28 -1.84; W 1.58 -1.25 -1.88; W -2.05 1.32 -1.89; W -0.22 0.05 -4.08; W 3.43 1.34 -1.93"}}, "clean_surface": {"work_function_eV": {"r²SCAN+rVV10": 4.87, "PBEsol": 4.78, "RPBE": 4.53}, "top_layer's_d_band_centre_from_the_Fermi_level_eV": {"r²SCAN+rVV10": {"Ti": 1.31, "W": 0.13}}}, "free_atom": {"moment_muB": {"r²SCAN+rVV10": 1.0, "PBEsol": 1.0, "RPBE": 1.0}}, "run_times": ["r²SCAN+rVV10 relaxation of a bulk metal in the DFT code (1 atoms): 9 s on 8 vCPUs (AMD EPYC).", "r²SCAN+rVV10 relaxation of a clean slab (64 atoms): 493 s on 16 vCPUs (AMD EPYC).", "search for sites and paths on the learned potential PET-MAD-S v1.6.0 (65 atoms): 315 s on 8 vCPUs (AMD EPYC).", "r²SCAN+rVV10 single points that steer the search in the DFT code, 3 runs (65 atoms): 58 to 524 s each on 16 vCPUs (AMD EPYC, Intel Xeon).", "search for sites and paths on the learned potential PET-OMat-S v1.0.0, corrected to the DFT points so far, 3 runs (65 atoms): 109 to 319 s each on 8 vCPUs (AMD EPYC).", "r²SCAN+rVV10 points that settle a minimum, and its search for lower states, in the DFT code, 2 runs (65 atoms): 619 to 1,337 s each on 16 vCPUs (AMD EPYC, Intel Xeon Platinum 8488C).", "r²SCAN+rVV10 points that settle a saddle, and its search for lower states, in the DFT code (65 atoms): 1,231 s on 16 vCPUs (Intel Xeon).", "r²SCAN+rVV10 single point of a clean slab, with the search for lower states, in the DFT code (64 atoms): 404 s on 16 vCPUs (AMD EPYC 9R45).", "r²SCAN+rVV10 states of a free atom in the DFT code (1 atoms): 31 s on 8 vCPUs (AMD EPYC).", "r²SCAN+rVV10 single points for the adatom's vibrations in the DFT code, 2 runs (65 atoms): 230 to 245 s each on 16 vCPUs (AMD EPYC).", "PBEsol relaxation of a bulk metal in the DFT code (1 atoms): 8 s on 8 vCPUs (AMD EPYC).", "PBEsol relaxation of a clean slab, 2 runs (64 atoms): 23 to 619 s each on 16 vCPUs (Intel Xeon).", "PBEsol single point of a clean slab, with the search for lower states, in the DFT code (64 atoms): 310 s on 16 vCPUs (Intel Xeon).", "PBEsol states of a free atom in the DFT code (1 atoms): 11 s on 8 vCPUs (AMD EPYC).", "PBEsol points that settle a minimum, and its search for lower states, in the DFT code, 2 runs (65 atoms): 271 to 617 s each on 16 vCPUs (AMD EPYC, AMD EPYC 9755).", "PBEsol points that settle a saddle, and its search for lower states, in the DFT code (65 atoms): 556 s on 16 vCPUs (AMD EPYC 9755).", "RPBE relaxation of a bulk metal in the DFT code (1 atoms): 7 s on 8 vCPUs (AMD EPYC).", "RPBE relaxation of a clean slab, 2 runs (64 atoms): 24 to 299 s each on 16 vCPUs (AMD EPYC).", "RPBE single point of a clean slab, with the search for lower states, in the DFT code (64 atoms): 273 s on 16 vCPUs (AMD EPYC).", "RPBE states of a free atom in the DFT code (1 atoms): 11 s on 8 vCPUs (AMD EPYC).", "RPBE points that settle a minimum, and its search for lower states, in the DFT code, 2 runs (65 atoms): 252 to 573 s each on 16 vCPUs (AMD EPYC, AMD EPYC 9755).", "RPBE points that settle a saddle, and its search for lower states, in the DFT code (65 atoms): 979 s on 16 vCPUs (Intel Xeon)."]}